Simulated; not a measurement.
{"formula": "BaPbGa4O8", "space_group": "Imm2", "property": "relaxed structure and formation energy", "method": {"name": "r²SCAN", "program": "dft", "known_error": "On oxides and halides in our tests, it missed measured formation enthalpies by 0.07 eV per atom and volumes by 1% on average. Its competing phases and elements may have used any of our builds. Put on one zero, their energies agreed within 0.13 meV per atom in nine of ten, but about one magnetic run in fifty ended in another state."}, "notes": ["A learned potential took the relaxation's first steps, and DFT finished it. No distortion of lower symmetry was looked for, except any that an order of spins or orbitals brings, so the crystal may be unstable against one.", "The values with spin–orbit coupling rest on a further run, with no atom moved. All the others leave it out. In our tests on four compounds of Pb, formation energies lay 0.12 eV per atom below measured enthalpies on average without the coupling, and 0.03 below with it.", "The hull is built from a list of measured and predicted phases of these elements, in the same method. Most of those were relaxed by a learned potential and then loosely by DFT, which in a few left the potential's cell as it was.", "Without spin–orbit coupling, which lowers free atoms of Tl, Pb, Bi and Po, the cohesive energy is too high.", "A label such as O1 counts that element's sites, in the structure's order.", "The formation energy is relative to bcc Ba, fcc Pb, α-Ga and O₂ molecules.", "Our list of phases has no other structure of this formula, so none was compared.", "The gap in r²SCAN is typically 20 to 30% too narrow, by our tests.", "With spin–orbit coupling a gap in r²SCAN is usually too narrow, so it needn't be nearer the real one than the gap without."], "values": {"formation_energy_eV_per_atom": -2.144, "energy_above_hull_meV_per_atom": 20, "cohesive_energy_eV_per_atom": 4.93, "band_gap_eV": 3.9, "gap_is_direct": false, "least_direct_gap_eV": 4.09, "density_g_per_cm3": 6.01, "volume_Å3_per_atom": 14.84, "magnetic_order": "none", "formation_energy_with_spin_orbit_eV_per_atom": -2.12, "band_gap_with_spin_orbit_eV": 3.75, "least_direct_gap_with_spin_orbit_eV": 3.87, "dimensions_of_bonding": 3, "is_polar": true, "nearest_neighbours_Å": {"Ga–O": 1.84, "Pb–O": 2.47, "Ba–O": 2.78}, "neighbours": {"Ba": "10 O at 2.78 to 3.41 Å", "Pb": "6 O (2 at 2.47 and 4 at 2.63 Å) [PbO₆ trigonal prism]", "Ga": "4 O (2 at 1.84 and 2 at 1.85 Å) [GaO₄ tetrahedron, angles 101 to 116°]", "O1": "2 Ga at 1.85 Å (114° apart) and 2 Ba at 2.78 and 3.41 Å", "O2": "2 Ga at 1.85 Å (145° apart), 1 Pb at 2.47 Å and 1 Ba at 3.17 Å", "O3": "2 Ga at 1.84 Å (117° apart), 1 Pb at 2.63 Å and 1 Ba at 2.91 Å"}, "shortest_distances_of_other_pairs_Å": {"Ga–Ga": 3.09, "Pb–Ga": 3.41, "Ba–Ga": 3.63}, "lowest_mixture_of_other_formulas": [{"formula": "BaGa4O7", "space_group": "P6_3/m", "share_of_atoms": 0.857, "formation_energy_eV_per_atom": -2.316, "structure_is_by_analogy": true}, {"formula": "PbO", "space_group": "P4/nmm", "share_of_atoms": 0.143, "formation_energy_eV_per_atom": -1.248, "structure_is_from": "the Materials Project"}], "energy_above_that_mixture_meV_per_atom": 20}, "structure": {"cell": {"a": 8.497, "b": 9.425, "c": 5.189}, "sites": [["Ba", "2a", 0, 0, 0], ["Pb", "2b", 0, 0.5, 0.4359], ["Ga", "8e", 0.2069, 0.3359, 0.9584], ["O", "4c", 0.1969, 0, 0.5716], ["O", "4d", 0, 0.3347, 0.0667], ["O", "8e", 0.2217, 0.3296, 0.6047]], "relaxed_in": "r²SCAN", "before_relaxation": {"source": "a calculated one, made by putting other elements into a structure from the Materials Project or the Crystallography Open Database and relaxing it with the learned potential PET-OMat", "space_group": "Imm2", "cell": {"a": 8.598, "b": 9.523, "c": 5.308}, "sites": [["Ba", "2a", 0, 0, 0], ["Pb", "2b", 0, 0.5, 0.4391], ["Ga", "8e", 0.207, 0.3352, 0.9664], ["O", "4c", 0.1988, 0, 0.5833], ["O", "4d", 0, 0.3318, 0.076], ["O", "8e", 0.2208, 0.3302, 0.6151]]}}, "notes_on_the_results": {"notes": ["Through its 10 O, Ba shares edges with 2 Ba, 2 Pb and 8 Ga, and corners with 2 Pb and 4 Ga. Through its 6 O, Pb shares edges with 2 Ba, and corners with 2 Ba and 12 Ga. Through its 4 O, Ga shares edges with 2 Ba, and corners with 1 Ba, 3 Pb and 4 Ga (Ga–O–Ga 114 to 145°).", "No moments survive from a start with parallel spins.", "The band gap is indirect, from a point near k = (0.89, 0, 0) to a point near k = (0.33, 0, 0). The least direct gap lies at a point near k = (0.5, 0.01, 0). Here k is in the reciprocal axes of the conventional cell."]}, "run_times": {"relaxation_and_ground_state": ["r²SCAN single point, 3 runs (14 atoms): from 8 s (32 k-points) to 22 s (180 k-points) on 4 vCPUs (AMD EPYC), summing to 43 s.", "r²SCAN relaxation (14 atoms, 45 k-points, 5 steps): 14 s on 4 vCPUs (AMD EPYC).", "r²SCAN single point with band energies, 4 runs (14 atoms, 45 k-points): from 11 s (bands at 25 k-points) to 30 s (bands at 72 k-points) on 4 vCPUs (AMD EPYC), summing to 76 s.", "r²SCAN+SOC single point with band energies, 2 runs (14 atoms, 32 k-points): 8 s (with a search for the band edges over many further k-points) and 10 s (bands at 13 k-points) on 16 vCPUs (AMD EPYC).", "Together these used 14 vCPU-minutes."]}}